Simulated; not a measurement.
{"series": "The ions of Mo(O)Meₙ, in the gas", "what_changes": "the number of Me ligands, n", "about": "These values are gathered from the members' own records, and the series may have further members that aren't given here. A pair of members is compared in the methods that have both. The methods disagree on it if two put it in opposite orders, each by more than any stated margin, and it's otherwise too close to tell if one is within that margin. Signs are counted likewise. A percentage is null where the mean size is within the margin. Agreement between methods doesn't show that they're right.", "quantities": [{"quantity": "the vertical ionisation energy, in eV", "methods_and_checks": ["Single points in PySCF, in a triple-zeta basis with diffuse functions (quadruple zeta for CCSD(T)), on ωB97X-D3(BJ) structures, with a shared spin–orbit shift and, unless the value is vertical, zero-point energy. A member may never have been made. The check that follows covers only the members that are marked as within it. On 24 measured vertical ionisation energies of transition metals' compounds (d⁰ and d¹⁰ halides and oxides, metallocenes and two carbonyls), ωB97M-V is off by a mean of 0.22 eV (2.3%), which passes the limit of 5% that was set beforehand, as do its trends."], "members": [{"member": "MoO", "note": "In the reference determinant of B2GP-PLYP-D3(BJ), MoO⁺ at the neutral's structure is a mixture of spins (⟨S²⟩ is 4.06, against 3.75 for a pure quartet), which makes B2GP-PLYP-D3(BJ) less sure.", "ωB97M-V": 7.65, "PBE0-D3(BJ)": 7.73, "r²SCAN-D4": 7.72, "B2GP-PLYP-D3(BJ)": 7.6, "CCSD(T)": 7.46}, {"member": "Mo(O)Me", "ωB97M-V": 7.69, "PBE0-D3(BJ)": 7.77, "r²SCAN-D4": 7.8, "B2GP-PLYP-D3(BJ)": 7.63, "CCSD(T)": 7.7}], "agreement": {"margin": 0.05, "all methods": {"on_each_member's_sign": {"agree": 2, "disagree": 0}, "on_each_pair's_order": {"agree": 0, "disagree": 0, "too_close_to_tell": 1}}, "PBE0-D3(BJ) against ωB97M-V": {"on_each_member's_sign": {"agree": 2, "disagree": 0}, "on_each_pair's_order": {"agree": 0, "disagree": 0, "too_close_to_tell": 1}, "mean_difference": 0.08, "mean_absolute_difference_as_percent_of_the_mean_size": 1.0, "mean_absolute_difference_in_changes_between_members_as_percent_of_their_mean_size": null}, "r²SCAN-D4 against ωB97M-V": {"on_each_member's_sign": {"agree": 2, "disagree": 0}, "on_each_pair's_order": {"agree": 0, "disagree": 0, "too_close_to_tell": 1}, "mean_difference": 0.09, "mean_absolute_difference_as_percent_of_the_mean_size": 1.2, "mean_absolute_difference_in_changes_between_members_as_percent_of_their_mean_size": null}, "B2GP-PLYP-D3(BJ) against ωB97M-V": {"on_each_member's_sign": {"agree": 2, "disagree": 0}, "on_each_pair's_order": {"agree": 0, "disagree": 0, "too_close_to_tell": 1}, "mean_difference": -0.055, "mean_absolute_difference_as_percent_of_the_mean_size": 0.7, "mean_absolute_difference_in_changes_between_members_as_percent_of_their_mean_size": null}, "CCSD(T) against ωB97M-V": {"on_each_member's_sign": {"agree": 2, "disagree": 0}, "on_each_pair's_order": {"agree": 0, "disagree": 0, "too_close_to_tell": 1}, "mean_difference": -0.09, "mean_absolute_difference_as_percent_of_the_mean_size": 1.3, "mean_absolute_difference_in_changes_between_members_as_percent_of_their_mean_size": null}}}, {"quantity": "the adiabatic ionisation energy, in eV", "methods_and_checks": ["Single points in PySCF, in a triple-zeta basis with diffuse functions (quadruple zeta for CCSD(T)), on ωB97X-D3(BJ) structures, with a shared spin–orbit shift and, unless the value is vertical, zero-point energy. A member may never have been made. Each ion has the lowest form that any start reached. Other isomers weren't searched for, and may lie lower. The check that follows covers only the members that are marked as within it. On 23 measured adiabatic ionisation energies of transition metals' compounds (small oxides, carbonyls, Cp compounds and three monofluorides), ωB97M-V is off by a mean of 0.22 eV (2.9%), which passes the limit of 5% that was set beforehand, as do its trends."], "members": [{"member": "MoO", "note": "It's within the check. The methods disagree on the spin of MoO⁺: the doublet is lower in ωB97M-V, by up to 0.10 eV. The relaxed MoO⁺ is taken as the quartet in every method.", "ωB97M-V": 7.53, "PBE0-D3(BJ)": 7.63, "r²SCAN-D4": 7.67, "B2GP-PLYP-D3(BJ)": 7.39, "CCSD(T)": 7.41}, {"member": "Mo(O)Me", "ωB97M-V": 7.52, "PBE0-D3(BJ)": 7.57, "r²SCAN-D4": 7.59, "B2GP-PLYP-D3(BJ)": 7.43, "CCSD(T)": 7.52}], "agreement": {"margin": 0.05, "all methods": {"on_each_member's_sign": {"agree": 2, "disagree": 0}, "on_each_pair's_order": {"agree": 0, "disagree": 1}}, "PBE0-D3(BJ) against ωB97M-V": {"on_each_member's_sign": {"agree": 2, "disagree": 0}, "on_each_pair's_order": {"agree": 0, "disagree": 0, "too_close_to_tell": 1}, "mean_difference": 0.075, "mean_absolute_difference_as_percent_of_the_mean_size": 1.0, "mean_absolute_difference_in_changes_between_members_as_percent_of_their_mean_size": null}, "r²SCAN-D4 against ωB97M-V": {"on_each_member's_sign": {"agree": 2, "disagree": 0}, "on_each_pair's_order": {"agree": 0, "disagree": 0, "too_close_to_tell": 1}, "mean_difference": 0.105, "mean_absolute_difference_as_percent_of_the_mean_size": 1.4, "mean_absolute_difference_in_changes_between_members_as_percent_of_their_mean_size": null}, "B2GP-PLYP-D3(BJ) against ωB97M-V": {"on_each_member's_sign": {"agree": 2, "disagree": 0}, "on_each_pair's_order": {"agree": 0, "disagree": 0, "too_close_to_tell": 1}, "mean_difference": -0.115, "mean_absolute_difference_as_percent_of_the_mean_size": 1.5, "mean_absolute_difference_in_changes_between_members_as_percent_of_their_mean_size": null}, "CCSD(T) against ωB97M-V": {"on_each_member's_sign": {"agree": 2, "disagree": 0}, "on_each_pair's_order": {"agree": 0, "disagree": 0, "too_close_to_tell": 1}, "mean_difference": -0.06, "mean_absolute_difference_as_percent_of_the_mean_size": 0.8, "mean_absolute_difference_in_changes_between_members_as_percent_of_their_mean_size": null}}}, {"quantity": "the adiabatic electron affinity, in eV", "methods_and_checks": ["Single points in PySCF, in a triple-zeta basis with diffuse functions (quadruple zeta for CCSD(T)), on ωB97X-D3(BJ) structures, with a shared spin–orbit shift and, unless the value is vertical, zero-point energy. A member may never have been made. Each ion has the lowest form that any start reached. Other isomers weren't searched for, and may lie lower. The check that follows covers only the members that are marked as within it. On 36 measured adiabatic electron affinities of transition metals' compounds (mostly oxides and carbonyls, with only two halides), ωB97M-V is off by a mean of 0.20 eV (9.8%), which passes the limit of 12% that was set beforehand, as do its trends."], "members": [{"member": "MoO", "note": "It's within the check. The methods disagree on the spin of MoO⁻: the sextet is lower in PBE0-D3(BJ) and r²SCAN-D4, by up to 0.23 eV. The relaxed MoO⁻ is taken as the quartet in every method.", "ωB97M-V": 1.18, "PBE0-D3(BJ)": 0.92, "r²SCAN-D4": 0.88, "B2GP-PLYP-D3(BJ)": 1.05, "CCSD(T)": 1.24}, {"member": "Mo(O)Me", "note": "The methods disagree on the spin of Mo(O)Me⁻: the quintet is lower in PBE0-D3(BJ) and r²SCAN-D4, by up to 0.16 eV. The relaxed Mo(O)Me⁻ is taken as the triplet in every method. In the reference determinant of B2GP-PLYP-D3(BJ), Mo(O)Me⁻ is a mixture of spins (⟨S²⟩ is 2.21, against 2.00 for a pure triplet), which makes B2GP-PLYP-D3(BJ) less sure.", "ωB97M-V": 1.08, "PBE0-D3(BJ)": 0.88, "r²SCAN-D4": 0.87, "B2GP-PLYP-D3(BJ)": 0.98, "CCSD(T)": 1.14}], "agreement": {"margin": 0.05, "all methods": {"on_each_member's_sign": {"agree": 2, "disagree": 0}, "on_each_pair's_order": {"agree": 0, "disagree": 0, "too_close_to_tell": 1}}, "PBE0-D3(BJ) against ωB97M-V": {"on_each_member's_sign": {"agree": 2, "disagree": 0}, "on_each_pair's_order": {"agree": 0, "disagree": 0, "too_close_to_tell": 1}, "mean_difference": -0.23, "mean_absolute_difference_as_percent_of_the_mean_size": 20.4, "mean_absolute_difference_in_changes_between_members_as_percent_of_their_mean_size": 60.0}, "r²SCAN-D4 against ωB97M-V": {"on_each_member's_sign": {"agree": 2, "disagree": 0}, "on_each_pair's_order": {"agree": 0, "disagree": 0, "too_close_to_tell": 1}, "mean_difference": -0.255, "mean_absolute_difference_as_percent_of_the_mean_size": 22.6, "mean_absolute_difference_in_changes_between_members_as_percent_of_their_mean_size": 90.0}, "B2GP-PLYP-D3(BJ) against ωB97M-V": {"on_each_member's_sign": {"agree": 2, "disagree": 0}, "on_each_pair's_order": {"agree": 1, "disagree": 0}, "mean_difference": -0.115, "mean_absolute_difference_as_percent_of_the_mean_size": 10.2, "mean_absolute_difference_in_changes_between_members_as_percent_of_their_mean_size": 30.0}, "CCSD(T) against ωB97M-V": {"on_each_member's_sign": {"agree": 2, "disagree": 0}, "on_each_pair's_order": {"agree": 1, "disagree": 0}, "mean_difference": 0.06, "mean_absolute_difference_as_percent_of_the_mean_size": 5.3, "mean_absolute_difference_in_changes_between_members_as_percent_of_their_mean_size": 0.0}}}, {"quantity": "the peak of the total cross section for ionisation by electrons, in Å²", "methods_and_checks": ["The binary-encounter-Bethe (BEB) model, on PySCF's Hartree–Fock orbitals with its threshold moved to DFT's ionisation energy, or on G₀W₀'s levels from ωB97X-D3(BJ). Both have core potentials beyond Ne. On 1 measured peak cross section of a transition metal's compound, BEB on Hartree–Fock's levels is off by 0.30 Å² (2.0%), but that is too few to judge."], "members": [{"member": "MoO", "BEB on Hartree–Fock's levels": 6.78, "BEB on G₀W₀'s levels": 7.77}, {"member": "Mo(O)Me", "BEB on Hartree–Fock's levels": 9.12, "BEB on G₀W₀'s levels": 10.6}], "agreement": {"BEB on G₀W₀'s levels against BEB on Hartree–Fock's levels": {"on_each_member's_sign": {"agree": 2, "disagree": 0}, "on_each_pair's_order": {"agree": 1, "disagree": 0}, "mean_difference": 1.23, "mean_absolute_difference_as_percent_of_the_mean_size": 15.5, "mean_absolute_difference_in_changes_between_members_as_percent_of_their_mean_size": 20.9}}}, {"quantity": "the mean static electronic polarisability, in Å³", "methods_and_checks": ["ωB97M-V without its VV10 term, in PySCF, with all electrons in x2c-TZVPPall and diffuse functions. The polarisability is the electronic part alone, from the dipole in small static fields. The check that follows covers only the members that are marked as within it. On 16 measured polarisabilities (of hydrides, halides, three metallocenes and OsO4), ωB97M-V is off by a mean of 0.31 Å³ (3.6%), which passes the limit of 6% that was set beforehand, as do its trends."], "members": [{"member": "MoO", "ωB97M-V": 10.3}, {"member": "Mo(O)Me", "ωB97M-V": 10.2}]}]}